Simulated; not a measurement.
{"formula": "K4Ce3HfSe8", "space_group": "R-3m", "property": "plasma frequency and Fermi velocity", "method": {"name": "r²SCAN+rVV10", "program": "The DFT code and BoltzTraP2 26.3.1", "known_error": "In our tests on 28 metals, its plasma frequencies missed the measured ones by 13% in the median and were mostly too high, most of all in the magnets Fe and FeSn, at 1.7 and 2.6 times the measured."}, "notes": ["BoltzTraP2 interpolated the bands from 146 irreducible k-points. The sums over the Fermi surface are at 300 K, without spin–orbit coupling. The plasma frequency is Drude's, unscreened. All electrons are taken to have one mean free path λ, which isn't calculated. Correlations that make electrons heavier are left out.", "These are the figures of the magnetic order that is given, and can change much with that order.", "Where Ce's 4f states lie at the Fermi level, their correlation can make the real velocity and plasma frequency far lower.", "The remaining notes are on the crystal's structure and ground state.", "r²SCAN leaves the 4f electron of trivalent Ce at the Fermi level, which can make an insulator a metal. A partly filled 4f shell has several states in r²SCAN, and a calculation can end in one that is up to 0.1 eV per atom above the lowest.", "r²SCAN+rVV10 can give a metal moments that are too large, or that the real one lacks, and can choose the wrong order."], "caution": "The crystal's structure or ground state is in some doubt; see the notes after the results.", "values": {"plasma_frequency_eV": 1.05, "rms_fermi_velocity_1e5_m_per_s": 1.65, "resistivity_times_mean_free_path_1e-16_ohm_m2": 77.8, "lowest_plasma_frequency_eV": 0.88, "highest_plasma_frequency_eV": 1.13, "resistivity_times_mean_free_path_along_best_axis_1e-16_ohm_m2": 67.2, "resistivity_times_mean_free_path_along_worst_axis_1e-16_ohm_m2": 114, "spin_polarisation_of_current_percent": 64}, "structure": {"cell": {"a": 8.485, "c": 22.7}, "sites": [["K", "3a", 0, 0, 0], ["K", "9e", 0.5, 0, 0], ["Ce", "9d", 0.5, 0, 0.5], ["Hf", "3b", 0, 0, 0.5], ["Se", "6c", 0, 0, 0.2404], ["Se", "18h", 0.154, 0.846, 0.5691]], "relaxed_in": "r²SCAN+rVV10", "starting_structure": "a calculated one from the Alexandria database"}, "ground_state": {"method": "r²SCAN+rVV10", "program": "dft", "energy_above_hull_meV_per_atom": 41, "magnetic_order": "ferromagnetic", "kind_of_order_is_decided_in_this_method": false}, "notes_on_the_results": {"notes": ["The plasma frequency is 1.13 eV in the ab plane and 0.88 along c, with a root mean square of 1.05.", "The resistivity times λ is 67.2 × 10⁻¹⁶ Ω m² in the ab plane and 114 along c, with a harmonic mean of 77.8.", "The mean plasma frequency is 0.95 eV for the majority spin and 0.45 eV for the minority spin, which add in squares. In these sums the two spins have 0.41 and 0.05 states per eV and atom, with root-mean-square velocities of 1.58 and 2.06 × 10⁵ m/s. With one relaxation time, the current's spin polarisation is 64%, in favour of the majority spin.", "The remaining notes are on the crystal's structure and ground state.", "The magnetic order is undecided, since the lowest states are too close to rank with confidence."]}, "run_times": {"this_property": ["r²SCAN+rVV10 single point with band energies, 5 runs (16 atoms, 8×8×8 k-mesh, spin-polarised): from 4.8 min (bands at 28 k-points) to 22 min (bands at 320 k-points) on 16 vCPUs (Intel Xeon), summing to 53 min.", "BoltzTraP2, band interpolation and Boltzmann transport, 3 runs (16 atoms, 14 bands): from 3 s (146 irreducible k-points) to 4 s (55 irreducible k-points) on 4 vCPUs, summing to 11 s.", "Together these used 14 vCPU-hours."]}}